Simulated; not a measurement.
{"formula": "Nd2O2Te", "space_group": "I4/mmm", "property": "band gap under pressure", "method": {"name": "r²SCAN, from cells of slightly less and more volume with the shape and atoms relaxed, at 0 K", "program": "our DFT code", "known_error": "In our tests of r²SCAN on nine mostly stiff crystals without moments, the gap's dE/d ln V was on average 1.0 eV from the measured one and its dE/dP 7 meV per GPa, though a soft crystal's error per GPa can be many times that; none of those tests used our PAW files with 4f in the core."}, "notes": ["With 4f held in the core, the band edges are those of the other electrons, and the real crystal may have a 4f level between them.", "The slopes leave out spin–orbit coupling, which can change them.", "The remaining notes are on the crystal's structure and ground state.", "Nd is calculated as trivalent, with its 4f electrons held in the core, so their moment and levels are left out. Its PAW file is pslibrary's, regenerated with an added f projector that was set by agreement with VASP.", "The gap in r²SCAN is typically 20 to 30% too narrow, by our tests.", "With spin–orbit coupling a gap in r²SCAN is usually too narrow, so it needn't be nearer the real one than the gap without.", "The ground state's values with spin–orbit coupling are our DFT code's without it, plus the changes that VASP finds in r²SCAN, since our DFT code can't add it with our PAW files that hold 4f electrons in the core."], "caution": "Some of these results are doubtful; see the notes after them.", "values": {"gap_slope_with_pressure_meV_per_GPa": 26.9, "gap_slope_with_log_volume_eV": -2.08, "least_direct_gap_slope_with_log_volume_eV": null, "hydrostatic_bulk_modulus_GPa": 77.3}, "structure": {"cell": {"a": 4.061, "c": 12.943}, "sites": [["Nd", "4e", 0, 0, 0.34], ["O", "4d", 0, 0.5, 0.25], ["Te", "2a", 0, 0, 0]], "relaxed_in": "r²SCAN", "starting_structure": "a measured one from the Crystallography Open Database"}, "ground_state": {"method": "r²SCAN", "program": "our DFT code", "energy_above_hull_meV_per_atom": 0, "band_gap_eV": 1.97, "band_gap_with_spin_orbit_eV": 1.87, "magnetic_order_without_4f_moments": "none"}, "notes_on_the_results": {"notes": ["With 2% less and more volume (steps of 0.02 in ln V), and the shape and atoms relaxed, the pressure changes by +1.62 and −1.48 GPa, which is a bulk modulus of 77.3 GPa. Each 1% of volume changes a by 0.27% and c by 0.45%.", "The r²SCAN gap changes by +42 meV when squeezed and by −41 meV when stretched, so dE/d ln V is −2.08 eV and dE/dP is 26.9 meV per GPa.", "The least direct gap changes by −5 meV when squeezed and by −24 meV when stretched. Those make no single slope. The squeezed side alone gives a dE/d ln V of 0.24 eV and the stretched side −1.19, and neither counts as a result.", "The remaining notes are on the crystal's structure and ground state.", "The ground state's band edges weren't searched for again with spin–orbit coupling, so its gap with that may be too wide."]}, "run_times": {"this_property": ["Our DFT code, r²SCAN relaxation in a fixed cell, 5 runs (5 atoms, 400 k-points): from 8 s (1 step) to 13 s (3 steps) on 4 vCPUs (AMD EPYC), summing to 52 s.", "Our DFT code, r²SCAN single point with band energies, 3 runs (5 atoms, 100 k-points): from 6 s (bands at 41 k-points) to 6 s (bands at 42 k-points) on 4 vCPUs (AMD EPYC), summing to 18 s.", "Together these used 4.7 vCPU-minutes."]}}